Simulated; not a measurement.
{"formula": "NbFeGa", "space_group": "P-62m", "property": "magnetic ground state among collinear orders", "method": {"name": "r²SCAN", "program": "dft", "known_error": "On metals of V to Ni other than oxides and halides in our tests, it told rightly whether a magnet has a net moment or is an antiferromagnet in 82 of 96, made strong magnets' net moments 14% too large on average, and gave moments to 13 of 22 that have no magnetic order. Its competing phases and elements may have used any of our builds. Put on one zero, their energies agreed within 0.13 meV per atom in nine of ten, but about one magnetic run in fifty ended in another state."}, "notes": ["The moments are spins alone, and a site's is that within a sphere whose radius is about 0.4 of its atom's shortest bond.", "A label such as Fe1 counts that element's sites, in the structure's order.", "r²SCAN puts the magnetic metals Cr, Fe and Co too low in energy beside many of their compounds, so one that has been made can seem unstable, most of all where that element is among its competing phases.", "Plain r²SCAN's moments in the antiferromagnetic metals that we tested were about right where the measured ones are large, but 1 to 2 μB too high where those are about 2 μB or less. Plain r²SCAN also gives moments, small or large, to many metals that have no magnetic order."], "caution": "Some of these results are doubtful; see the notes after them.", "structure": {"cell": {"a": 7.048, "c": 3.032}, "sites": [["Nb", "3f", 0.3777, 0, 0], ["Fe", "1a", 0, 0, 0], ["Fe", "2d", "1/3", "2/3", 0.5], ["Ga", "3g", 0.7137, 0, 0.5]], "relaxed_in": "r²SCAN", "starting_structure": "a calculated one from the Alexandria database"}, "values": {"magnetic_order": "antiferromagnetic", "kind_of_order_is_decided_in_this_method": true, "net_moment_μB_per_formula_unit": 0.0, "site_moments_μB": {"Nb": [0.13, -0.13], "Fe1": [2.23, -2.23], "Fe2": [1.98, -1.98]}, "list_of_orders": [{"order": "the ground state's order (spins opposed in all of the Fe1–Fe1 pairs at 3.03 Å, none of the Fe2–Fe2 pairs at 4.07 Å and half of the Fe1–Fe2 pairs at 4.34 Å)", "energy_meV_per_magnetic_atom": -179}, {"order": "spins opposed in all of the Fe1–Fe1 pairs at 3.03 Å, 1/3 of the Fe2–Fe2 pairs at 4.07 Å and half of the Fe1–Fe2 pairs at 4.34 Å", "energy_meV_per_magnetic_atom": -165}, {"order": "spins opposed in all of the Fe1–Fe1 pairs at 3.03 Å, all of the Fe2–Fe2 pairs at 4.07 Å and half of the Fe1–Fe2 pairs at 4.34 Å", "energy_meV_per_magnetic_atom": -156}, {"order": "parallel spins", "energy_meV_per_magnetic_atom": 0}]}, "ground_state": {"method": "r²SCAN", "program": "dft", "energy_above_hull_meV_per_atom": 142}, "notes_on_the_results": {"notes": ["By their coarse meshes of k-points, the list's energies can be several meV off.", "Spins are opposed in all of the Fe1–Fe1 pairs at 3.03 Å and in all of the Fe2–Fe2 pairs at 3.03 Å. The spins form (001) layers 1.5 Å apart, two up and two down.", "This is the lowest state found from 22 collinear starts. The list's distances and energies, per Fe, are from rougher runs with fewer k-points, on one structure close to the final one. With the two compared states relaxed and with the full k-points, this state lies 53 meV per Fe below the state that parallel spins led to. Some spins of a parallel start turned over by themselves, so there is no relaxed parallel state to compare with. The list leaves out further states, from −153 up.", "In its magnetic order, a distortion shifts atoms by up to 0.07 Å, which is averaged out in the structure that is given."]}}